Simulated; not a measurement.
{"formula": "Gd3Sc5O12", "space_group": "Ia-3d", "property": "lattice thermal conductivity", "of": {"temperature_K": 600}, "method": {"name": "the phonons' Boltzmann equation with three-phonon, four-phonon and isotope scattering but none by spins, and wave-like tunnelling between branches, on forces from r²SCAN", "program": "The DFT code, phono3py 4.13 and FourPhonon 1.3, with our own scripts for the force constants", "known_error": "In our tests near 300 K, some in PBEsol, crystals that were too anharmonic for this method or had imaginary modes came out at 0.3 to 4 times the measured value."}, "notes": ["The crystal is taken as perfectly ordered, and any mixing of its elements on one kind of site, as in a solid solution, would usually lower the conductivity, and greatly if their masses differ widely.", "An element's sites are numbered in the order in which the structure lists them.", "Wavevectors q are in the reciprocal axes of the conventional cell.", "The remaining notes are on the crystal's structure and ground state.", "The gap in r²SCAN is typically 20 to 30% too narrow, by our tests.", "r²SCAN can choose the wrong magnetic order, or give one to a crystal that really has none."], "caution": "Some of these results are doubtful; see the notes after them.", "values": {"conductivity_W_per_m_K": null}, "structure": {"cell": {"a": 12.865}, "sites": [["Gd", "24c", 0.125, 0, 0.25], ["Sc", "16a", 0, 0, 0], ["Sc", "24d", 0.375, 0, 0.25], ["O", "96h", 0.0248, 0.059, 0.6516]], "relaxed_in": "r²SCAN", "starting_structure": "a calculated one from the Alexandria database"}, "ground_state": {"method": "r²SCAN", "program": "dft", "energy_above_hull_meV_per_atom": 91, "magnetic_order": "antiferromagnetic", "kind_of_order_is_decided_in_this_method": false}, "notes_on_the_results": {"notes": ["The conductivity isn't settled, since at 600 K the calculated widths of its phonons are on average 8.1% of their frequencies, and we trust this perturbation theory only up to 8%. The fitted force constants give no imaginary phonon.", "The solution itself came to 1.68 W/(m K), as a mean over directions. That and the figures below may be far off, and count as no values. In our tests, crystals that were too anharmonic mostly came out at 0.4 to 0.9 times their measured conductivities, but CuI at 4 times. The force constants were fitted to the forces in 18 randomly displaced supercells, with Born charges found by perturbation theory with PBEsol, on the crystal as relaxed in that.", "The forces are those of the antiferromagnetic state that was calculated, at 0 K. Its spins then have less symmetry than the crystal, so the fit averages the force constants over their domains, and misses the harmonic forces by 0.2%. Heat that the spins carry is left out, and so is their scattering of phonons. That scattering would lower the lattice's part, above all where the spins are disordered. In our test at 300 K, MnF₂, MnO and MnTe, and NiO and Fe₂O₃ with a U, came out at 0.7 to 1.4 times their measured conductivities, but Cr₂O₃ at 3.4 times.", "The heat capacity is 2.91 MJ/(m³ K). In displacements as large as classical thermal motion's, the cubic forces are 21% of the harmonic ones. The strongest bonds set that figure, which says little of a loosely held atom. Over all the modes, most of which carry little heat, the phonons' widths are on average 8.1% of their frequencies. Four-phonon collisions make 9% of the scattering of those that carry the heat.", "Half of the heat is carried by phonons below 43 cm⁻¹, and nine tenths below 271, in a spectrum that reaches 740 and whose widest gap runs from 508 to 562. Half is carried by free paths of over 12 nm, in modes that hold 0.32% of the heat capacity. Half is carried by phonons that are faster than 3.0 km/s, and half by those that live longer than 3.6 ps. These medians follow whichever modes still carry the heat, so more scattering can raise them.", "By frequency, in steps of 50 cm⁻¹ from zero, the shares of the heat are 63, 16, 6, 2, 2, 2, 1, 1 and 1%, with 5% above 450. By branch, counted from the lowest at each wavevector, the first 6 carry 38, 24, 11, 1, 3 and 0%, and the other 234 together 23%.", "These are the 8 modes with the largest shares of the heat on this mesh of 125 wavevectors, each with its number of equivalent wavevectors, its frequency, speed and lifetime, and their joint share: branch 1 at q = (1/5, 1/5, 0), ×12, 24 cm⁻¹, 3.1 km/s, 20 ps, 19.7%; branch 2 at q = (1/5, 1/5, 0), ×12, 26 cm⁻¹, 3.4 km/s, 6.9 ps, 8.3%; branch 1 at q = (2/5, 1/5, 1/5), ×24, 42 cm⁻¹, 3.0 km/s, 5.9 ps, 8.2%; branch 3 at q = (1/5, 1/5, 0), ×12, 46 cm⁻¹, 5.9 km/s, 2.0 ps, 7.1%; branch 2 at q = (2/5, 1/5, 1/5), ×24, 42 cm⁻¹, 3.0 km/s, 4.3 ps, 6.0%; branch 2 at q = (2/5, 0, 0), ×6, 33 cm⁻¹, 3.0 km/s, 9.3 ps, 3.5%; branch 1 at q = (2/5, 0, 0), ×6, 33 cm⁻¹, 3.0 km/s, 9.3 ps, 3.5%; branch 1 at q = (3/5, 1/5, 0), ×24, 50 cm⁻¹, 2.6 km/s, 3.2 ps, 2.8%. The modes nearest Γ also stand for the longer waves that the mesh misses, so their shares, and those of the lowest frequencies, depend on the mesh.", "It would be 4% higher without four-phonon scattering, 6% higher with one isotope of each element, and the same by relaxation times. Tunnelling between modes gives 61% of it, or 1.0 W/(m K), which is left out of the shares of the heat above. Our own correction for the longest sound waves, which phono3py's mesh samples poorly, gives 8% of the conductivity. In grains of 100 nm, whose walls scatter every phonon, it is 1.56 W/(m K), or 93% as much. That includes 1.0 W/(m K) of tunnelling, which was calculated again with the walls' scattering added to the modes' widths. Of the heat in those grains, tunnelling aside, half is carried below 46 cm⁻¹ and nine tenths below 306, and the lowest three branches carry 67%. Tunnelling isn't calculated again for the mean values without four-phonon scattering and with one isotope of each element, but is held at 1.0 W/(m K).", "By the fitted force constants, the lowest optical mode at Γ is 73 cm⁻¹, with 83% of its kinetic energy on Gd; and the lowest mode of the waves that double the cell, at N, is 55 cm⁻¹, moving the atoms mostly across the wavevector, with 65% of its kinetic energy on Gd, 20% on Sc (11% on Sc2) and 15% on O. A mode can be low because its atoms are heavy, so these shares needn't show which atom is held most loosely.", "At 600 K its phonons are strongly damped. Heat then also shifts their frequencies, which is left out, and can change the value by a third or more.", "A separate calculation of its harmonic spectrum, by frozen waves, found no imaginary mode at its own wavevectors.", "The remaining notes are on the crystal's structure and ground state.", "The magnetic order is undecided, since the lowest states are too close to rank with confidence.", "The gap depends on the order: in r²SCAN and on the same k-points, another state, with a net moment of 7.0 μB per formula unit, has a gap that is 0.07 eV narrower."]}, "run_times": {"this_property": ["Drawing of randomly displaced supercells: 8 s on 4 vCPUs (AMD EPYC).", "r²SCAN single point, 22 runs (spin-polarised): from 1.9 min (240 atoms, 2 k-points) to 9.2 min (400 atoms, 2 k-points) on 16 vCPUs (AMD EPYC), summing to 97 min.", "PBEsol single point, 2 runs (80 atoms, spin-polarised): 28 s (2×2×2 k-mesh) and 61 s (32 k-points) on 16 vCPUs.", "PBEsol relaxation (80 atoms, 2×2×2 k-mesh, spin-polarised, 5 steps): 48 s on 16 vCPUs (AMD EPYC).", "PBEsol single point with band energies, 2 runs (80 atoms, 32 k-points, spin-polarised): 2.0 min (bands at 18 k-points) and 2.9 min (bands at 28 k-points) on 16 vCPUs (AMD EPYC).", "PBEsol DFPT permittivity and Born charges with their ground state (80 atoms, 2×2×2 k-mesh, further k-points of its own for the field's response, spin-polarised): 2.9 min on 16 vCPUs (AMD EPYC).", "phono3py and FourPhonon, phonon Boltzmann transport with three-phonon scattering and randomly sampled four-phonon processes, after a fit of force constants to given forces (80 atoms, 125 three-phonon q-points): 12 min on 32 vCPUs (AMD EPYC).", "Together these used 35 vCPU-hours."]}}